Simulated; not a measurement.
{"formula": "Ca14LaMg", "space_group": "P4/mmm", "property": "relaxed structure and formation energy", "method": {"name": "r²SCAN", "program": "dft", "known_error": "On alloys and other crystals with few anions or none in our tests, it missed measured formation enthalpies by 0.05 eV per atom and volumes by 1.5% on average. Its competing phases and elements may have used any of our builds. Put on one zero, their energies agreed within 0.13 meV per atom in nine of ten, but about one magnetic run in fifty ended in another state."}, "notes": ["DFT took every step of the relaxation. No distortion of lower symmetry was looked for, except any that an order of spins or orbitals brings, so the crystal may be unstable against one.", "The hull is built from a list of measured and predicted phases of these elements, in the same method. Most of those were relaxed by a learned potential and then loosely by DFT, which in a few left the potential's cell as it was.", "The states at the Fermi level are averaged over about 0.1 eV.", "A label such as Ca1 counts that element's sites, in the structure's order.", "The formation energy is relative to fcc Ca, double hcp La and hcp Mg.", "Our list of phases has no other structure of this formula, so none was compared.", "r²SCAN can give a metal moments that are too large, or that the real one lacks, and can choose the wrong order."], "caution": "Some of these results are doubtful; see the notes after them.", "structure": {"cell": {"a": 7.808, "c": 10.888}, "sites": [["Ca", "1a", 0, 0, 0], ["Ca", "1c", 0.5, 0.5, 0], ["Ca", "2e", 0, 0.5, 0.5], ["Ca", "2f", 0, 0.5, 0], ["Ca", "8r", 0.2541, 0.2541, 0.2584], ["La", "1b", 0, 0, 0.5], ["Mg", "1d", 0.5, 0.5, 0.5]], "relaxed_in": "r²SCAN", "before_relaxation": {"source": "a calculated one from the Alexandria database", "space_group": "P4/mmm", "cell": {"a": 7.784, "c": 10.639}, "sites": [["Ca", "1a", 0, 0, 0], ["Ca", "1c", 0.5, 0.5, 0], ["Ca", "2e", 0, 0.5, 0.5], ["Ca", "2f", 0, 0.5, 0], ["Ca", "8r", 0.2535, 0.2535, 0.2591], ["La", "1b", 0, 0, 0.5], ["Mg", "1d", 0.5, 0.5, 0.5]]}}, "values": {"formation_energy_eV_per_atom": 0.024, "energy_above_hull_meV_per_atom": 40, "cohesive_energy_eV_per_atom": 2.15, "band_gap_eV": 0.0, "states_at_fermi_level_per_eV_per_atom": 0.88, "unenhanced_sommerfeld_coefficient_mJ_per_K2_per_mol_of_atoms": 2.07, "density_g_per_cm3": 1.81, "volume_Å3_per_atom": 41.49, "magnetic_order": "antiferromagnetic", "kind_of_order_is_decided_in_this_method": true, "net_moment_μB_per_formula_unit": 0.0, "dimensions_of_bonding": 3, "is_polar": false, "nearest_neighbours_Å": {"Ca–Mg": 3.78, "Ca–Ca": 3.81, "Ca–La": 3.85}, "neighbours": {"Ca1 and Ca4": "12 Ca at 3.90 to 3.97 Å [cuboctahedron]", "Ca2": "12 Ca (4 at 3.90 and 8 at 3.91 Å) [cuboctahedron]", "Ca3": "8 Ca at 3.81 Å, 2 La at 3.90 Å and 2 Mg at 3.90 Å [cuboctahedron]", "Ca5": "1 Mg at 3.78 Å, 10 Ca at 3.81 to 3.97 Å and 1 La at 3.85 Å [cuboctahedron]", "La": "12 Ca (8 at 3.85 and 4 at 3.90 Å) [cuboctahedron]", "Mg": "12 Ca (8 at 3.78 and 4 at 3.90 Å) [cuboctahedron]"}, "lowest_mixture_of_other_formulas": [{"formula": "Ca", "share_of_atoms": 0.848}, {"formula": "CaLaMg2", "space_group": "Fm-3m", "share_of_atoms": 0.107, "formation_energy_eV_per_atom": -0.12, "structure_is_from": "the Materials Project"}, {"formula": "La4Mg", "space_group": "I4/mmm", "share_of_atoms": 0.045, "formation_energy_eV_per_atom": -0.065, "structure_is_from": "the Materials Project"}], "energy_above_that_mixture_meV_per_atom": 40}, "notes_on_the_results": {"notes": ["Started from a learned potential's guess instead, DFT relaxes the crystal into another form, which isn't clearly lower."]}, "run_times": {"relaxation_and_ground_state": ["The learned potential PET-MAD, first guess at the structure, which DFT may not use (16 atoms): 12 s on 4 vCPUs (AMD EPYC).", "r²SCAN single point, 5 runs (16 atoms): from 19 s to 2.5 min (both of those: 3×3×3 k-mesh, spin-polarised) on 4 vCPUs, summing to 4.9 min.", "r²SCAN single point, 6 runs (spin-polarised, light settings): from 22 s to 82 s (both of those: 32 atoms, 32 k-points) on 16 vCPUs, summing to 5.0 min.", "r²SCAN relaxation, 7 runs: from 20 s (16 atoms, 36 k-points, spin-polarised, 4 steps) to 19 min (32 atoms, 243 k-points, spin-polarised, 4 steps) on 16 vCPUs, summing to 26 min.", "r²SCAN single point with band energies (32 atoms, 243 k-points, bands at 64 k-points, spin-polarised): 16 min on 16 vCPUs (Intel Xeon).", "Together these used 13 vCPU-hours."]}}